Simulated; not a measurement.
{"formula": "Mo2Ir5Pd", "space_group": "Amm2", "property": "Bader charges", "method": {"name": "r²SCAN, with Bader's analysis of the density", "program": "our DFT code", "known_error": "In our tests on over 100 crystals, our DFT code's and VASP's mean charges of an element differed by 0.01 e in the median, and by about 0.3 e at most, in perchlorates, where our DFT code's match a calculation with all the electrons."}, "notes": ["A Bader charge is not an oxidation state: in a salt it's usually smaller, and in an alloy it also counts how the atoms share the space.", "Our own script averages the atoms' charges, and gives any maximum of the density on a bond between two like atoms of a non-metal or metalloid to those atoms.", "Electrons between the atoms, as in an electride, count as an atom's unless the density has a maximum there.", "The values leave out spin–orbit coupling."], "values": {"mean_charges_e": {"Mo": 1.18, "Ir": -0.43, "Pd": -0.21}, "mean_basin_volumes_Å3": {"Mo": 11.8, "Ir": 15.7, "Pd": 13.6}}, "structure": {"cell": {"a": 4.392, "b": 5.521, "c": 9.535}, "sites": [["Mo", "2a", 0, 0, 0], ["Mo", "2b", 0.5, 0, 0.3294], ["Ir", "2a", 0, 0, 0.5006], ["Ir", "4d", 0, 0.2491, 0.2498], ["Ir", "4e", 0.5, 0.2467, 0.5802], ["Pd", "2b", 0.5, 0, 0.833]], "relaxed_in": "r²SCAN", "starting_structure": "a calculated one from the Open Quantum Materials Database"}, "ground_state": {"method": "r²SCAN", "program": "our DFT code", "energy_above_hull_meV_per_atom": 70, "magnetic_order": "none"}, "run_times": {"this_property": ["Our DFT code, r²SCAN single point with Bader charges (8 atoms, 756 k-points): 44 s on 4 vCPUs (AMD EPYC)."]}}